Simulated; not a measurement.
{"formula": "K2MnS2", "space_group": "Ibam", "property": "surface energy and band edges", "of": {"face": "(1 3 0)", "termination": "K, with half a plane of S at 1.00 Å and KS at 2.43 Å beneath it as cut"}, "method": {"name": "r²SCAN+rVV10 on a slab, with HSE06 for the band edges that are marked so", "program": "dft", "known_error": "Magnets with a gap are untested, and on ten faces of other crystals ionisation energies were on average 0.8 eV too low in r²SCAN and 0.4 eV off in HSE06, and up to 1.7 and 1.1 too low."}, "notes": ["The slab was started in the crystal's magnetic order, and no other was tried at the face.", "The moments are sizes, for each element's outermost atoms, however deep those lie. Each is within a sphere whose radius is about 0.4 of its atom's shortest bond, so a change in that bond at the face changes the value by that alone.", "The cut isn't flat, but goes round some atoms.", "The cut breaks 13.7 K–S (3.14 to 3.21 Å) bonds per nm², for the two new faces together.", "The slab's atoms weren't shaken in DFT, so any distortion that orders the orbitals at the face may have been missed. In our tests with a U on six faces whose ions have a choice of orbitals, shaking lowered two surface energies, by 12 and 23%.", "The slab is bare and stoichiometric. A learned potential (PET-OMat) chose its cut and starting positions, from which r²SCAN+rVV10 relaxed it, with its middle held. A reconstruction may have been missed.", "The remaining notes are on the crystal's structure and ground state.", "Without a U, the gap in r²SCAN+rVV10 of a compound with moments on an open d shell can be several times too narrow.", "r²SCAN+rVV10 can choose the wrong magnetic order, or give one to a crystal that really has none."], "structure": {"cell": {"a": 6.86, "b": 12.575, "c": 6.055}, "sites": [["K", "8j", 0.1564, 0.3527, 0], ["Mn", "4a", 0, 0, 0.25], ["S", "8j", 0.195, 0.1035, 0]], "relaxed_in": "r²SCAN+rVV10", "starting_structure": "a measured one from the Crystallography Open Database", "slab": {"atoms": 50, "thickness_A": 17.9, "surface_cell": {"a": 6.05, "b": 12.43, "gamma": 75.9}}}, "values": {"surface_energy_J_per_m2": 0.4, "ionisation_energy_eV": 2.87, "electron_affinity_eV": 0.03, "ionisation_energy_hse06_eV": 3.52, "electron_affinity_hse06_eV": -0.13, "tensile_surface_stress_averaged_over_directions_N_per_m": 0.3, "outer_atoms_move_out_from_slab_middle_A": {"K": -0.07}, "moment_within_spheres_of_topmost_atoms_μB": {"Mn": 4.0}, "their_moment_within_spheres_in_the_crystal_μB": {"Mn": 4.03}}, "ground_state": {"method": "r²SCAN+rVV10", "program": "dft", "energy_above_hull_meV_per_atom": 0, "magnetic_order": "antiferromagnetic"}, "notes_on_the_results": {"notes": ["The slab's lowest empty level lies 0.6 eV below the crystal's conduction band. It isn't counted as a state of the face, since it is bound by under 0.7 eV, if at all, and so probably spreads into the vacuum."]}, "run_times": {"this_property": ["The learned potential PET-OMat, first guess at the structure, which DFT may not use (10 atoms): 8 s on 4 vCPUs (AMD EPYC).", "The learned potential PET-OMat, screening and relaxations of candidate slabs, 3 runs (at most 96 atoms): from 34 s (1 face) to 4.1 min (13 faces) on 16 vCPUs, summing to 5.9 min.", "r²SCAN+rVV10 relaxation in a fixed cell, 6 runs (9 k-points, spin-polarised, cell with vacuum): from 15 s (20 atoms, 3 steps) to 66 s (50 atoms, 4 steps) on 16 vCPUs (AMD EPYC), summing to 3.6 min.", "r²SCAN+rVV10 single point, 7 runs (spin-polarised, cell with vacuum): from 13 s (20 atoms, 12 k-points) to 54 s (50 atoms, 8 k-points) on 16 vCPUs (AMD EPYC), summing to 3.4 min.", "r²SCAN+rVV10 single point, 5 runs (spin-polarised): from 22 s (10 atoms, 48 k-points) to 32 s (10 atoms, 56 k-points) on 4 vCPUs (AMD EPYC), summing to 2.0 min.", "r²SCAN+rVV10 single point with band energies, 3 runs (spin-polarised, cell with vacuum): from 50 s (30 atoms, 12 k-points, bands at 16 k-points) to 2.0 min (50 atoms, 8 k-points, bands at 15 k-points) on 16 vCPUs (AMD EPYC), summing to 4.0 min.", "r²SCAN+rVV10 single point with band energies (10 atoms, 32 k-points, bands at 1 k-point, spin-polarised): 16 s on 4 vCPUs (AMD EPYC).", "HSE06 single point with band energies (10 atoms, 32 k-points, bands at 2 k-points, spin-polarised): 32 s on 16 vCPUs (AMD EPYC).", "HSE06 single point, 3 runs (spin-polarised, cell with vacuum): from 44 s (20 atoms, 4 k-points) to 85 s (30 atoms, 2 k-points) on 16 vCPUs (AMD EPYC), summing to 3.0 min.", "Together these used 5.6 vCPU-hours.", "These runs were for 3 cuts of its faces together."]}}